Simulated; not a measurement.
{"material": "amorphous Hf₀.₉Y₀.₁O₁.₉₅ on Ge", "family": "amorphous insulators on silicon, germanium and other cubic channels", "design": {"channel": "Ge", "host": "Hf", "guest": "Y", "share": 0.1, "nitrogen": 0}, "what": "one cell of amorphous Hf₀.₉Y₀.₁O₁.₉₅", "formula": "Hf32Y4O70", "method": "Quenched from the melt with the learned potential PET-MAD, which also gave the vibrations, and relaxed with its cell in r²SCAN (our DFT code). The gap with vibrations is from one snapshot, so its difference from the gap at rest is noisy. A gap is at Γ. It passes over one filled level for every 20 anions, and up to as many empty ones that are spread over fewer than ten atoms. The optical permittivity is from r²SCAN in VASP.", "check_against_measurements": {"summary": "This method failed its check, against internal photoemission from one group on 12 channels and photoemission from seven groups on silicon. Between channels, a change in the insulator's conduction edge over the channel's valence edge was 0.68 eV off (root mean square), where 0.5 was allowed and predicting no change gives 0.70. A change of insulator was 0.69 eV off for electrons, against 0.64, and 0.87 for holes, against 0.92. Without silica, both were about twice as far off as predicting no change. Against internal photoemission, the conduction edges of insulators other than silica lay 0.5 eV too low on silicon, on average, and 0.5 eV too high on germanium. Barriers for holes were 0.7 eV too high on average, and Al₂O₃'s and HfO₂'s on silicon 0.9 to 2.3 eV too high. Nine of the alloy channels weren't compared, SiGe among them. The channel's gap, which the barrier for electrons subtracts, is unchecked, as are the density, the permittivity and the bonds.", "properties": {}}, "caveats": ["By our own rule, a cell is partly crystallised if its cations' strongest Bragg peak is over half a perfect crystal's. Glassy ones have 0.15 to 0.4 of it, and some lie between.", "The hybrid's gaps of these glasses can miss those of real films by about 2 eV either way. Silica's is 9.9 eV against a measured 8.9 (Afanas'ev and Stesmans, 2000)."], "quench_ps": 13.8, "partly_crystallised": false, "density_g_cm3": 8.332, "optical_permittivity_zz": 3.951, "gap_ev": {"r2scan": 4.559, "hse06": 5.636, "dielectric_dependent_pbe0": 6.42, "dielectric_dependent_pbe0_with_vibrations": 6.228}, "cations": {"Hf": {"anions_around": 6.25, "median_bond_angstrom": 2.108}, "Y": {"anions_around": 7.25, "median_bond_angstrom": 2.301}}, "largest_force_left_ev_angstrom": 0.036, "structure_from_learned_potential": {"lattice_angstrom": [[11.3, 0.0, 0.0], [0.0, 11.3, 0.0], [0.0, 0.0, 11.3]], "sites_fractional": [["O", 0.6788, 0.9626, 0.1281], ["Y", 0.6226, 0.0797, 0.9625], ["O", 0.1694, 0.4604, 0.7945], ["O", 0.5165, 0.5615, 0.8279], ["Hf", 0.8188, 0.6389, 0.7838], ["Hf", 0.072, 0.4836, 0.2157], ["Hf", 0.9909, 0.542, 0.4922], ["Hf", 0.1108, 0.5797, 0.9355], ["Hf", 0.1735, 0.0536, 0.6733], ["Hf", 0.5122, 0.8495, 0.454], ["O", 0.462, 0.0476, 0.081], ["O", 0.1478, 0.4366, 0.5354], ["O", 0.7286, 0.54, 0.2274], ["O", 0.2325, 0.1528, 0.535], ["O", 0.8093, 0.1058, 0.9857], ["O", 0.7233, 0.4261, 0.015], ["O", 0.1643, 0.4361, 0.0227], ["Hf", 0.4926, 0.9343, 0.7129], ["O", 0.5006, 0.0976, 0.6121], ["O", 0.1079, 0.9073, 0.7682], ["O", 0.9595, 0.9083, 0.0943], ["O", 0.5414, 0.014, 0.3634], ["O", 0.837, 0.72, 0.1623], ["Hf", 0.959, 0.9778, 0.4305], ["O", 0.1467, 0.3232, 0.2551], ["O", 0.6757, 0.2745, 0.6395], ["O", 0.5055, 0.3254, 0.1051], ["O", 0.2491, 0.5424, 0.2164], ["O", 0.4755, 0.7693, 0.6096], ["O", 0.6809, 0.7384, 0.7075], ["O", 0.9546, 0.1784, 0.147], ["O", 0.163, 0.6857, 0.778], ["Hf", 0.5483, 0.4103, 0.9612], ["Hf", 0.5223, 0.9327, 0.1971], ["Hf", 0.1411, 0.2845, 0.4323], ["O", 0.4683, 0.5633, 0.0507], ["O", 0.0112, 0.6171, 0.3273], ["O", 0.825, 0.0702, 0.3366], ["O", 0.2247, 0.1611, 0.8234], ["Hf", 0.8494, 0.0286, 0.1414], ["O", 0.0724, 0.9454, 0.3033], ["Hf", 0.8946, 0.2488, 0.3019], ["O", 0.3176, 0.9529, 0.7379], ["O", 0.1943, 0.7821, 0.227], ["O", 0.6236, 0.2625, 0.8804], ["O", 0.1275, 0.6708, 0.5426], ["O", 0.4068, 0.3427, 0.8607], ["Hf", 0.7413, 0.4209, 0.5519], ["Hf", 0.3282, 0.0831, 0.9639], ["O", 0.0321, 0.1532, 0.6755], ["Y", 0.6272, 0.3756, 0.2526], ["Hf", 0.8299, 0.5705, 0.0695], ["Hf", 0.5394, 0.6931, 0.9542], ["O", 0.1176, 0.9296, 0.5312], ["O", 0.4602, 0.4611, 0.3078], ["Hf", 0.2398, 0.9098, 0.3637], ["Hf", 0.8851, 0.2329, 0.7038], ["O", 0.5312, 0.2526, 0.4195], ["Hf", 0.2552, 0.8287, 0.8569], ["O", 0.3792, 0.5526, 0.5945], ["O", 0.2773, 0.2301, 0.0421], ["Hf", 0.7702, 0.9074, 0.6898], ["Y", 0.6733, 0.1252, 0.4853], ["O", 0.9077, 0.3792, 0.6025], ["O", 0.6359, 0.9263, 0.5662], ["O", 0.7155, 0.6608, 0.9492], ["Hf", 0.2164, 0.5568, 0.6497], ["Hf", 0.7734, 0.6845, 0.3256], ["O", 0.2491, 0.6924, 0.9938], ["O", 0.478, 0.7893, 0.0959], ["Hf", 0.328, 0.6891, 0.1586], ["O", 0.0096, 0.163, 0.4183], ["O", 0.8911, 0.8062, 0.7813], ["Hf", 0.4345, 0.4118, 0.4751], ["Hf", 0.034, 0.7913, 0.6547], ["O", 0.8041, 0.0803, 0.6397], ["Hf", 0.2364, 0.3238, 0.8921], ["Hf", 0.554, 0.6126, 0.6641], ["Hf", 0.3925, 0.1289, 0.4481], ["O", 0.7459, 0.2391, 0.1804], ["O", 0.5846, 0.5061, 0.5168], ["O", 0.7568, 0.3075, 0.4069], ["O", 0.3624, 0.9457, 0.4995], ["Hf", 0.0093, 0.7873, 0.208], ["O", 0.3167, 0.2954, 0.3892], ["O", 0.2406, 0.9385, 0.9882], ["Hf", 0.5151, 0.236, 0.7314], ["O", 0.8992, 0.8708, 0.5649], ["O", 0.8136, 0.5704, 0.4633], ["O", 0.9865, 0.3972, 0.3729], ["O", 0.4412, 0.8041, 0.848], ["Hf", 0.8461, 0.2817, 0.0263], ["O", 0.6264, 0.7746, 0.3405], ["O", 0.306, 0.0571, 0.3061], ["O", 0.4083, 0.3163, 0.6229], ["O", 0.0322, 0.6271, 0.0969], ["O", 0.8913, 0.8275, 0.3441], ["O", 0.9112, 0.2906, 0.8633], ["O", 0.7144, 0.5152, 0.7059], ["Y", 0.3301, 0.3608, 0.1935], ["O", 0.9316, 0.5667, 0.9064], ["O", 0.9255, 0.4159, 0.1304], ["O", 0.4634, 0.0915, 0.8407], ["O", 0.6446, 0.9562, 0.8115], ["O", 0.9471, 0.6223, 0.6556], ["O", 0.3966, 0.8157, 0.3071]]}, "structure_after_r2scan": {"lattice_angstrom": [[11.517, -0.001, 0.187], [-0.001, 11.117, 0.038], [0.187, 0.038, 11.191]], "sites_fractional": [["O", 0.6798, 0.9584, 0.1268], ["Y", 0.6249, 0.0821, 0.9645], ["O", 0.1754, 0.4594, 0.7944], ["O", 0.5172, 0.559, 0.8273], ["Hf", 0.8189, 0.635, 0.7859], ["Hf", 0.0742, 0.4836, 0.2123], ["Hf", 0.991, 0.5469, 0.4917], ["Hf", 0.1083, 0.5803, 0.9343], ["Hf", 0.1732, 0.0554, 0.6821], ["Hf", 0.503, 0.8505, 0.4551], ["O", 0.4642, 0.0412, 0.0832], ["O", 0.142, 0.4379, 0.5365], ["O", 0.7248, 0.5437, 0.2327], ["O", 0.2307, 0.1564, 0.5396], ["O", 0.8099, 0.1037, 0.983], ["O", 0.7202, 0.4202, 0.0244], ["O", 0.1564, 0.4343, 0.0242], ["Hf", 0.4952, 0.9343, 0.7187], ["O", 0.4996, 0.0949, 0.6092], ["O", 0.109, 0.9077, 0.7795], ["O", 0.964, 0.912, 0.095], ["O", 0.5347, 0.0157, 0.363], ["O", 0.8415, 0.7198, 0.1638], ["Hf", 0.9515, 0.9804, 0.4397], ["O", 0.1497, 0.3209, 0.2552], ["O", 0.6777, 0.267, 0.6316], ["O", 0.5073, 0.3145, 0.103], ["O", 0.248, 0.5413, 0.218], ["O", 0.4762, 0.7692, 0.6146], ["O", 0.6804, 0.7364, 0.7089], ["O", 0.9552, 0.1778, 0.1411], ["O", 0.1623, 0.6869, 0.7773], ["Hf", 0.551, 0.4053, 0.9597], ["Hf", 0.5267, 0.925, 0.1991], ["Hf", 0.1401, 0.2846, 0.4333], ["O", 0.4667, 0.5562, 0.0503], ["O", 0.0163, 0.6234, 0.3267], ["O", 0.8275, 0.0735, 0.3354], ["O", 0.2283, 0.1612, 0.8296], ["Hf", 0.8467, 0.0267, 0.142], ["O", 0.0704, 0.9428, 0.3148], ["Hf", 0.8991, 0.2519, 0.2985], ["O", 0.3202, 0.954, 0.7401], ["O", 0.1949, 0.7881, 0.2254], ["O", 0.6257, 0.2621, 0.8722], ["O", 0.1271, 0.6761, 0.5417], ["O", 0.411, 0.3412, 0.8609], ["Hf", 0.7418, 0.4225, 0.5466], ["Hf", 0.3332, 0.0818, 0.9714], ["O", 0.0338, 0.157, 0.6859], ["Y", 0.6288, 0.3715, 0.2453], ["Hf", 0.8265, 0.5691, 0.0732], ["Hf", 0.5392, 0.6894, 0.9551], ["O", 0.1104, 0.9351, 0.5431], ["O", 0.4641, 0.4667, 0.3019], ["Hf", 0.2362, 0.9127, 0.367], ["Hf", 0.8838, 0.2302, 0.6944], ["O", 0.5314, 0.2552, 0.4109], ["Hf", 0.2561, 0.8284, 0.8597], ["O", 0.3768, 0.5545, 0.5911], ["O", 0.282, 0.2323, 0.0469], ["Hf", 0.7682, 0.9019, 0.68], ["Y", 0.6716, 0.1244, 0.4744], ["O", 0.9045, 0.3782, 0.5947], ["O", 0.6352, 0.923, 0.5612], ["O", 0.7122, 0.6554, 0.953], ["Hf", 0.2144, 0.558, 0.6453], ["Hf", 0.7675, 0.6918, 0.3264], ["O", 0.2506, 0.6868, 0.9919], ["O", 0.4776, 0.7844, 0.0978], ["Hf", 0.3245, 0.6906, 0.1594], ["O", 0.0067, 0.1664, 0.4203], ["O", 0.8849, 0.8069, 0.7824], ["Hf", 0.4366, 0.4178, 0.4706], ["Hf", 0.0351, 0.7935, 0.6619], ["O", 0.8208, 0.0712, 0.6083], ["Hf", 0.2422, 0.3249, 0.8955], ["Hf", 0.5563, 0.6119, 0.6637], ["Hf", 0.3913, 0.1333, 0.4516], ["O", 0.747, 0.2286, 0.1777], ["O", 0.5869, 0.5073, 0.5146], ["O", 0.7578, 0.3123, 0.3986], ["O", 0.3556, 0.9455, 0.5016], ["Hf", 0.011, 0.7912, 0.2115], ["O", 0.3166, 0.303, 0.3931], ["O", 0.2442, 0.9366, 0.9945], ["Hf", 0.517, 0.2341, 0.728], ["O", 0.9004, 0.8512, 0.5617], ["O", 0.8162, 0.5786, 0.465], ["O", 0.9899, 0.4004, 0.3715], ["O", 0.4434, 0.806, 0.8536], ["Hf", 0.8482, 0.2795, 0.0245], ["O", 0.6194, 0.7814, 0.3332], ["O", 0.3006, 0.0642, 0.3114], ["O", 0.4135, 0.3136, 0.6184], ["O", 0.037, 0.6314, 0.0964], ["O", 0.8801, 0.8387, 0.339], ["O", 0.895, 0.2953, 0.8532], ["O", 0.7143, 0.513, 0.7048], ["Y", 0.3341, 0.3604, 0.1963], ["O", 0.9301, 0.5671, 0.9101], ["O", 0.9227, 0.4149, 0.1362], ["O", 0.4661, 0.0896, 0.8435], ["O", 0.65, 0.9654, 0.8049], ["O", 0.9518, 0.617, 0.6623], ["O", 0.3915, 0.8134, 0.3112]]}, "run_times": ["r²SCAN and HSE06 on the channel's crystal in our DFT code (8 atoms): 44 s on 16 vCPUs (Intel Xeon).", "melt, quench and vibrations of the glass with PET-MAD, 6 runs (106 atoms): 2,317 to 2,906 s each on 4 vCPUs (AMD EPYC).", "r²SCAN relaxation of the glass in our DFT code, 6 runs (106 atoms): 122 to 735 s each on 16 vCPUs (AMD EPYC, Intel Xeon).", "levels of the glass in our DFT code, once with HSE06 and twice with dielectric-dependent PBE0, 6 runs (106 atoms): 489 to 1,132 s each on 16 vCPUs (AMD EPYC, Intel Xeon).", "melt and quench of the insulator on the channel with PET-MAD, 10 runs (225 atoms): 771 to 1,167 s each on 16 vCPUs (AMD EPYC, Intel Xeon).", "r²SCAN relaxation of the stack in our DFT code, 10 runs (225 atoms): 442 to 1,958 s each on 16 vCPUs (AMD EPYC, Intel Xeon)."]}